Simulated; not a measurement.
{"material": "Ag(111) on HfSi₂(111) (C49 structure)", "family": "metal films on silicides and a germanide", "design": {"metal": "Ag(111)", "substrate": "HfSi2(111)"}, "interface": "Ag(111) on HfSi₂(111) (C49 structure)", "metal_structure": "fcc", "model": "A clean film on a clean face, at 0 K. It is strained to a common cell with at least six of its atoms to a layer, and never to a smaller one or a multiple of that, even where the two lattices match, so it usually meets the face at many different sites. The work of adhesion is the work to part them, or twice the metal's surface energy if that is less. The contact angle follows from it by the Young–Dupré equation.", "method": "r²SCAN+rVV10 with PAW at 450 eV, in the DFT code. The learned potential PET-MAD searched for the face's reconstruction and the film's placing, and DFT relaxed the lowest that it found, with the ceramic's lower half held and the film's outer layers rigid. There is no dipole correction. Each material's crystal and surface energy, and an insulator's band edges, were calculated once beforehand, and aren't among this design's timed runs.", "check_against_measurements": {"summary": "No measurement of wetting was found for these crystals, so the values are unchecked. On insulating oxides and halides, the same method's changes were 0.73 J/m² off, against 0.84 for predicting none.", "properties": {}}, "work_of_adhesion_J_per_m2": 1.92, "work_to_part_J_per_m2": 1.92, "work_to_part_before_sides_relax_J_per_m2": 2.08, "work_to_part_by_PET_MAD_J_per_m2": 1.61, "given_back_as_sides_relax_J_per_m2": {"film": 0.09, "ceramic": 0.07}, "contact_angle_degrees": 56, "metal_surface_energy_J_per_m2": 1.24, "ceramic_surface_energy_mean_of_both_faces_J_per_m2": 1.94, "first_layer_above_highest_ceramic_atom_angstrom": 1.92, "first_layer_to_nearest_ceramic_atom": {"Ag–Si": {"least_angstrom": 2.48, "mean_angstrom": 2.67, "film_atoms": 16, "film_atoms_near_the_least": 13, "near_means_within_angstrom": 0.35}, "Ag–Hf": {"least_angstrom": 2.94, "mean_angstrom": 3.49, "film_atoms": 16, "film_atoms_near_the_least": 5, "near_means_within_angstrom": 0.35}}, "in_the_top_angstrom_of_a_cell_of_the_bare_face": "3 Si and 1 Hf", "area_angstrom2": 114.0, "film_principal_strains": [0.0174, -0.0259], "angle_as_laid_between_film_shortest_in_plane_bond_and_face_shortest_repeat_degrees": 18.6, "k_mesh": [3, 2, 1], "crystals": ["HfSi₂ is indexed in Cmcm, with a = 3.652 Å, b = 14.527 Å, c = 3.636 Å, as DFT relaxed it. It started from the Crystallography Open Database's entry 1538646, which PET-MAD relaxed first."], "structure_relaxed_by_PET_MAD": {"cell_angstrom": [[-8.38, -5.075, 0.0], [5.709, -10.151, 0.0], [0.0, 0.0, 29.529]], "elements": ["Si", "Si", "Si", "Hf", "Hf", "Hf", "Hf", "Hf", "Hf", "Si", "Si", "Si", "Si", "Si", "Si", "Si", "Si", "Si", "Si", "Si", "Si", "Hf", "Hf", "Hf", "Hf", "Hf", "Hf", "Si", "Si", "Si", "Si", "Si", "Si", "Si", "Si", "Si", "Si", "Si", "Si", "Hf", "Hf", "Hf", "Hf", "Hf", "Hf", "Si", "Si", "Si", "Si", "Si", "Si", "Si", "Si", "Si", "Si", "Si", "Si", "Hf", "Hf", "Hf", "Hf", "Hf", "Hf", "Si", "Si", "Si", "Si", "Si", "Si", "Si", "Si", "Si", "Ag", "Ag", "Ag", "Ag", "Ag", "Ag", "Ag", "Ag", "Ag", "Ag", "Ag", "Ag", "Ag", "Ag", "Ag", "Ag", "Ag", "Ag", "Ag", "Ag", "Ag", "Ag", "Ag", "Ag", "Ag", "Ag", "Ag", "Ag", "Ag", "Ag", "Ag", "Ag", "Ag", "Ag", "Ag", "Ag", "Ag", "Ag", "Ag", "Ag", "Ag", "Ag", "Ag", "Ag", "Ag", "Ag", "Ag", "Ag", "Ag", "Ag", "Ag", "Ag", "Ag", "Ag", "Ag", "Ag", "Ag", "Ag", "Ag", "Ag", "Ag", "Ag", "Ag", "Ag"], "positions_angstrom": [[-1.047, -5.669, 5.5], [-0.157, -0.594, 5.5], [-1.937, -10.744, 5.5], [-2.273, -8.102, 5.962], [-1.383, -3.026, 5.962], [-3.164, -13.177, 5.962], [1.42, -4.864, 6.672], [-6.069, -4.864, 6.672], [0.53, -9.94, 6.672], [1.228, -2.225, 6.435], [-0.553, -12.376, 6.435], [0.337, -7.3, 6.435], [-3.959, -6.479, 7.382], [2.64, -11.555, 7.382], [3.531, -6.479, 7.382], [-4.429, -9.022, 7.366], [-3.539, -3.947, 7.366], [3.06, -9.022, 7.366], [-0.208, -3.2, 8.247], [-1.988, -13.35, 8.247], [-1.098, -8.275, 8.247], [-1.446, -5.623, 8.323], [-0.556, -0.548, 8.323], [-2.336, -10.699, 8.323], [-6.022, -7.407, 9.064], [0.577, -12.482, 9.064], [1.467, -7.407, 9.064], [1.248, -4.766, 9.253], [-6.242, -4.766, 9.253], [0.358, -9.841, 9.253], [-3.964, -9.083, 9.964], [-3.073, -4.007, 9.964], [3.526, -9.083, 9.964], [-3.526, -6.544, 9.966], [3.073, -11.619, 9.966], [-4.416, -11.619, 9.966], [-7.795, -5.809, 10.715], [-1.202, -10.878, 10.746], [-0.316, -5.798, 10.76], [-1.461, -8.216, 10.933], [-0.584, -3.144, 10.925], [-2.357, -13.294, 10.917], [2.374, -4.967, 11.682], [-5.127, -4.971, 11.677], [1.477, -10.04, 11.671], [-6.356, -7.402, 11.768], [0.242, -12.475, 11.789], [1.168, -7.383, 11.757], [-3.086, -6.612, 12.496], [-2.204, -1.539, 12.489], [-3.952, -11.678, 12.483], [-3.529, -9.158, 12.487], [-2.659, -4.083, 12.507], [3.949, -9.15, 12.464], [0.515, -3.266, 13.54], [-1.31, -13.414, 13.572], [-0.268, -8.374, 13.503], [0.337, -0.64, 13.295], [-1.398, -10.788, 13.381], [-0.555, -5.73, 13.406], [-5.145, -7.57, 14.123], [1.457, -12.642, 14.137], [2.388, -7.519, 14.1], [1.924, -4.861, 14.567], [-5.623, -4.897, 14.535], [1.196, -9.94, 14.532], [-3.072, -9.331, 14.884], [-2.209, -4.164, 14.935], [4.33, -9.351, 14.886], [-2.598, -6.826, 14.894], [-1.511, -1.794, 14.86], [-3.338, -11.981, 14.876], [-1.956, -15.972, 16.483], [-0.589, -13.46, 16.719], [-0.569, -18.544, 16.842], [0.859, -15.999, 16.81], [-6.19, -18.5, 16.996], [-4.8, -15.937, 17.041], [0.843, -21.033, 16.698], [2.237, -18.432, 17.1], [-4.673, -20.978, 17.066], [-3.328, -18.481, 16.932], [2.313, -23.543, 17.088], [3.672, -21.014, 16.877], [-3.355, -23.593, 16.362], [-1.927, -21.123, 16.664], [-1.938, -26.186, 16.802], [-0.562, -23.665, 16.888], [-3.36, -16.882, 19.3], [-1.982, -14.395, 19.249], [-1.964, -19.469, 19.236], [-0.586, -16.903, 19.188], [0.787, -14.364, 19.281], [-6.22, -16.87, 19.32], [-0.527, -21.958, 19.205], [0.83, -19.441, 19.3], [2.224, -16.849, 19.362], [-4.763, -19.393, 19.356], [0.878, -24.481, 19.353], [2.272, -21.922, 19.332], [3.679, -19.426, 19.288], [-3.305, -22.019, 19.229], [5.07, -21.998, 19.211], [-1.939, -24.52, 19.219], [-4.797, -17.786, 21.676], [-3.415, -15.248, 21.676], [-3.369, -20.324, 21.676], [-1.988, -17.786, 21.676], [-0.607, -15.248, 21.676], [0.774, -12.71, 21.676], [-1.942, -22.861, 21.676], [-0.561, -20.324, 21.676], [0.82, -17.786, 21.676], [2.202, -15.248, 21.676], [-0.515, -25.399, 21.676], [0.866, -22.861, 21.676], [2.248, -20.324, 21.676], [3.629, -17.786, 21.676], [3.675, -22.861, 21.676], [5.056, -20.324, 21.676], [-2.003, -16.094, 24.029], [-0.622, -13.556, 24.029], [-0.576, -18.632, 24.029], [0.805, -16.094, 24.029], [-6.193, -18.632, 24.029], [-4.812, -16.094, 24.029], [0.851, -21.169, 24.029], [2.232, -18.632, 24.029], [-4.766, -21.169, 24.029], [-3.385, -18.632, 24.029], [2.278, -23.707, 24.029], [3.66, -21.169, 24.029], [-3.339, -23.707, 24.029], [-1.958, -21.169, 24.029], [-1.912, -26.245, 24.029], [-0.53, -23.707, 24.029]]}, "structure_relaxed_by_DFT": {"cell_angstrom": [[-8.38, -5.075, 0.0], [5.709, -10.151, 0.0], [0.0, 0.0, 29.529]], "elements": ["Si", "Si", "Si", "Hf", "Hf", "Hf", "Hf", "Hf", "Hf", "Si", "Si", "Si", "Si", "Si", "Si", "Si", "Si", "Si", "Si", "Si", "Si", "Hf", "Hf", "Hf", "Hf", "Hf", "Hf", "Si", "Si", "Si", "Si", "Si", "Si", "Si", "Si", "Si", "Si", "Si", "Si", "Hf", "Hf", "Hf", "Hf", "Hf", "Hf", "Si", "Si", "Si", "Si", "Si", "Si", "Si", "Si", "Si", "Si", "Si", "Si", "Hf", "Hf", "Hf", "Hf", "Hf", "Hf", "Si", "Si", "Si", "Si", "Si", "Si", "Si", "Si", "Si", "Ag", "Ag", "Ag", "Ag", "Ag", "Ag", "Ag", "Ag", "Ag", "Ag", "Ag", "Ag", "Ag", "Ag", "Ag", "Ag", "Ag", "Ag", "Ag", "Ag", "Ag", "Ag", "Ag", "Ag", "Ag", "Ag", "Ag", "Ag", "Ag", "Ag", "Ag", "Ag", "Ag", "Ag", "Ag", "Ag", "Ag", "Ag", "Ag", "Ag", "Ag", "Ag", "Ag", "Ag", "Ag", "Ag", "Ag", "Ag", "Ag", "Ag", "Ag", "Ag", "Ag", "Ag", "Ag", "Ag", "Ag", "Ag", "Ag", "Ag", "Ag", "Ag", "Ag", "Ag"], "positions_angstrom": [[-1.047, -5.669, 5.5], [-0.157, -0.594, 5.5], [-1.937, -10.744, 5.5], [-2.273, -8.102, 5.962], [-1.383, -3.026, 5.962], [-3.164, -13.177, 5.962], [1.42, -4.864, 6.672], [-6.069, -4.864, 6.672], [0.53, -9.94, 6.672], [1.228, -2.225, 6.435], [-0.553, -12.376, 6.435], [0.337, -7.3, 6.435], [-3.959, -6.479, 7.382], [2.64, -11.555, 7.382], [3.531, -6.479, 7.382], [-4.429, -9.022, 7.366], [-3.539, -3.947, 7.366], [3.06, -9.022, 7.366], [-0.208, -3.2, 8.247], [-1.988, -13.35, 8.247], [-1.098, -8.275, 8.247], [-1.446, -5.623, 8.323], [-0.556, -0.548, 8.323], [-2.336, -10.699, 8.323], [-6.022, -7.407, 9.064], [0.577, -12.482, 9.064], [1.467, -7.407, 9.064], [1.248, -4.766, 9.253], [-6.242, -4.766, 9.253], [0.358, -9.841, 9.253], [-3.964, -9.083, 9.964], [-3.073, -4.007, 9.964], [3.526, -9.083, 9.964], [-3.526, -6.544, 9.966], [3.073, -11.619, 9.966], [-4.416, -11.619, 9.966], [-7.782, -5.806, 10.729], [-1.182, -10.879, 10.753], [-0.306, -5.797, 10.769], [-1.461, -8.222, 10.921], [-0.575, -3.145, 10.914], [-2.351, -13.296, 10.911], [2.362, -4.963, 11.681], [-5.132, -4.962, 11.674], [1.461, -10.032, 11.672], [-6.347, -7.394, 11.781], [0.246, -12.468, 11.81], [1.154, -7.378, 11.78], [-3.085, -6.61, 12.488], [-2.2, -1.535, 12.474], [-3.963, -11.679, 12.476], [-3.53, -9.154, 12.477], [-2.656, -4.071, 12.49], [3.943, -9.144, 12.454], [0.537, -3.249, 13.532], [-1.292, -13.408, 13.569], [-0.314, -8.351, 13.522], [0.349, -0.629, 13.323], [-1.408, -10.792, 13.392], [-0.553, -5.711, 13.427], [-5.12, -7.569, 14.15], [1.474, -12.627, 14.176], [2.382, -7.523, 14.135], [1.925, -4.848, 14.563], [-5.612, -4.887, 14.519], [1.164, -9.916, 14.521], [-3.064, -9.333, 14.888], [-2.209, -4.141, 14.934], [4.35, -9.343, 14.888], [-2.575, -6.839, 14.881], [-1.487, -1.788, 14.855], [-3.348, -11.973, 14.867], [-1.973, -15.978, 16.632], [-0.596, -13.458, 16.721], [-0.581, -18.543, 16.849], [0.843, -15.986, 16.799], [-6.207, -18.493, 17.011], [-4.835, -15.916, 17.006], [0.844, -21.006, 16.691], [2.219, -18.408, 17.087], [-4.677, -20.976, 17.046], [-3.346, -18.478, 16.949], [2.308, -23.53, 17.084], [3.672, -21.012, 16.878], [-3.356, -23.578, 16.455], [-1.933, -21.112, 16.661], [-1.956, -26.18, 16.796], [-0.572, -23.64, 16.919], [-3.368, -16.868, 19.261], [-1.989, -14.386, 19.229], [-1.968, -19.466, 19.218], [-0.592, -16.898, 19.168], [0.783, -14.362, 19.26], [-6.226, -16.859, 19.288], [-0.529, -21.947, 19.175], [0.826, -19.438, 19.269], [2.214, -16.835, 19.33], [-4.763, -19.389, 19.322], [0.872, -24.48, 19.323], [2.263, -21.905, 19.297], [3.676, -19.414, 19.249], [-3.308, -22.013, 19.208], [5.061, -21.994, 19.198], [-1.945, -24.521, 19.212], [-4.792, -17.784, 21.614], [-3.41, -15.246, 21.614], [-3.364, -20.322, 21.614], [-1.983, -17.784, 21.614], [-0.602, -15.246, 21.614], [0.78, -12.708, 21.614], [-1.937, -22.859, 21.614], [-0.556, -20.322, 21.614], [0.826, -17.784, 21.614], [2.207, -15.246, 21.614], [-0.51, -25.397, 21.614], [0.872, -22.859, 21.614], [2.253, -20.322, 21.614], [3.634, -17.784, 21.614], [3.68, -22.859, 21.614], [5.061, -20.322, 21.614], [-1.998, -16.092, 23.966], [-0.617, -13.554, 23.966], [-0.571, -18.63, 23.966], [0.81, -16.092, 23.966], [-6.188, -18.63, 23.966], [-4.807, -16.092, 23.966], [0.856, -21.167, 23.966], [2.237, -18.63, 23.966], [-4.761, -21.167, 23.966], [-3.38, -18.63, 23.966], [2.283, -23.705, 23.966], [3.665, -21.167, 23.966], [-3.334, -23.705, 23.966], [-1.952, -21.167, 23.966], [-1.906, -26.243, 23.966], [-0.525, -23.705, 23.966]]}, "run_times": ["search of a film's placings with PET-MAD (136 atoms): 85 s on 16 vCPUs (AMD EPYC).", "r²SCAN+rVV10 relaxation of a slab, 5 runs (64 to 136 atoms): 112 to 351 s each on 16 vCPUs (AMD EPYC, Intel Xeon)."]}